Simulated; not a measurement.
{"formula": "HfRh3", "space_group": "Pm-3m", "property": "optical response and colour of a metal", "method": {"name": "r²SCAN", "program": "dft", "known_error": "In our tests on 21 metals, its reflectance near 633 nm missed the measured one by 4 percentage points in the median, but by 19 to 28 in copper, TiN and AuAl₂, and in an earlier test by 38 in VN."}, "notes": ["The spectrum is that of independent particles, without local fields or spin–orbit coupling. The free electrons' damping isn't calculated, but taken as 0.1 eV. The transitions between bands are smeared by 0.1 eV, and their lifetimes, which would smooth peaks and dips, are left out.", "A reflectance is a flat surface's at normal incidence, and the colour is that of its mirror reflection in daylight. They and ε are means over polarisations. The film is free-standing and has that mean ε, and the sunlight is AM1.5G. The sphere is far smaller than the wavelength, and a value for a range is a mean over photon energy. The dip is the lowest clear local minimum from 390 to 750 nm, and its place is only rough.", "The lowest plasmon is taken as the first energy at which ε₁ rises through zero with an ε₂ under 2, or under 5 if that zero is sharp. The strongest peak of energy loss can lie far higher. Over 8 eV ε₁ often grazes zero, so the plasmon can be many eV wide, and another zero could have counted. Its energy hasn't been tested against measurement."], "structure": {"cell": {"a": 3.916}, "sites": [["Hf", "1a", 0, 0, 0], ["Rh", "3c", 0, 0.5, 0.5]], "relaxed_in": "r²SCAN", "starting_structure": "a measured one from the Crystallography Open Database"}, "values": {"unscreened_plasma_energy_of_free_electrons_eV": 6.14, "lowest_plasmon_eV": 10.38, "interband_onset_eV": null, "reflectance_percent": {"450 nm": 54, "550 nm": 49, "633 nm": 69, "650 nm": 70}, "permittivity_at_633_nm": {"ε1": -14, "ε2": 19}, "dip_in_reflectance": {"wavelength_nm": 510, "reflectance_percent": 34}, "interband_ε2": {"0.5 eV": 30, "0.75 eV": 30, "1 eV": 58, "1.25 eV": 46, "1.5 eV": 36, "2 eV": 17, "3 eV": 25, "5 eV": 12}, "plasmonic_quality_−ε1/ε2_at_633_nm": 0.7, "colour_CIELAB": {"L*": 77, "a*": 20, "b*": 0, "C*": 20}, "sunlight_absorbed_by_an_opaque_piece_percent": 37, "daylight_through_a_10_nm_film_percent": 34, "absorption_of_a_small_sphere_in_water_um2_per_um3": {"400 to 700 nm": 12, "700 to 1350 nm": 3.4}, "mean_interband_ε2_from_800_to_2500_nm": 42}, "ground_state": {"method": "r²SCAN", "program": "dft", "energy_above_hull_meV_per_atom": 0, "magnetic_order": "none"}, "notes_on_the_results": {"notes": ["The mean ε₁ first rises through zero at 0.79 eV, but with an ε₂ of 44 that is too damped to count as a plasmon. The lowest zero that is sharp, or has little loss, is the plasmon at 10.38 eV.", "Up to 8 eV, the mean ε₂ of the transitions between bands has local peaks of 57 at 1.0 eV, 29 at 2.9 eV and 24 at 3.9 eV. It is already over 1 at 0.3 eV, the lowest energy that is looked at, so no onset is given. A clear window, in which it stays under 1 just above the plasmon, is looked for only where the plasmon lies under 5 eV.", "Between 0.5 and 5 eV, a small sphere of it in water absorbs with its most prominent peak at 2.30 eV, where its cross-section for each volume is 23 μm² per μm³ and ε is −0.99 + 9.9i. By 5 eV that cross-section has risen further, to 39. The sphere's plasmon needs ε₁ near −3.5 and a small ε₂."]}, "run_times": {"this_property": ["r²SCAN single point with independent-particle optics (4 atoms, 11×11×11 k-mesh, 40 empty bands): 1.9 min on 4 vCPUs (AMD EPYC)."]}}